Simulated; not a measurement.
{"formula": "Cs2HgSiTe4", "space_group": "I-42m", "property": "electric field gradients and quadrupole couplings", "method": {"name": "r²SCAN+rVV10", "program": "dft", "known_error": "These runs use's own PAW data, which differ from the ground state's."}, "notes": ["The gradients are for atoms at rest. Vzz is the tensor's principal value of largest size. A coupling is the size of eQVzz/h, for the isotope's tabulated quadrupole moment Q (Stone, IAEA, INDC(NDS)-0833, 2021).", "Spin–orbit coupling is left out, which can move the gradients at and beside Hg and Te. In our tests it moved some heavy elements' by next to nothing, and Bi's in Bi₂Se₃ by over half.", "We haven't compared a gradient at Hg with measurement, so the known error doesn't cover it.", "The remaining notes are on the crystal's structure and ground state.", "Without spin–orbit coupling, a narrow gap in r²SCAN+rVV10 of a compound of Sb, Te, Hg or Tl can be too wide as well as too narrow.", "With spin–orbit coupling a gap in r²SCAN+rVV10 is usually too narrow, so it needn't be nearer the real one than the gap without."], "caution": "Some of these results are doubtful; see the notes after them.", "values": {"sites": {"Cs": {"Vzz_1e21_V_per_m2": 9.26, "asymmetry": 0.6, "isotope": "133Cs", "quadrupole_coupling_size_MHz": 0.768, "highest_NQR_line_MHz": 0.158}, "Hg": {"Vzz_1e21_V_per_m2": -10.1, "asymmetry": 0.0, "Vzz_axis": "along c", "isotope": "201Hg", "quadrupole_coupling_size_MHz": 94.3, "highest_NQR_line_MHz": 47.1}, "Si": {"Vzz_1e21_V_per_m2": -0.73, "asymmetry": 0.0}, "Te": {"Vzz_1e21_V_per_m2": 45.7, "asymmetry": 0.89}}}, "structure": {"cell": {"a": 9.019, "c": 7.376}, "sites": [["Cs", "4c", 0, 0.5, 0], ["Hg", "2a", 0, 0, 0], ["Si", "2b", 0, 0, 0.5], ["Te", "8i", 0.1556, 0.1556, 0.283]], "relaxed_in": "r²SCAN+rVV10", "starting_structure": "a calculated one, made by putting other elements into a structure from the Materials Project or the Crystallography Open Database and relaxing it with the learned potential PET-OMat"}, "ground_state": {"method": "r²SCAN+rVV10", "program": "dft", "energy_above_hull_meV_per_atom": 6, "magnetic_order": "none"}, "notes_on_the_results": {"notes": ["Where the asymmetry is near 1, Vzz's sign and axis say little."]}, "run_times": {"this_property": ["r²SCAN+rVV10 single point with electric field gradients (8 atoms, 5×5×5 k-mesh): 29 s on 4 vCPUs (Intel Xeon)."]}}